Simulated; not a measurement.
{"formula": "Ca11Al14O32", "space_group": "C2", "property": "point defect", "of": {"defect": "N on O's site", "site": ["O", "4c", 0.1475, 0.5534, 0.436]}, "method": {"name": "r²SCAN supercell at one k-point, searched from several starting structures in PBEsol, relaxed in VASP, given its energies by single points in our DFT code, corrected for its size, and set against HSE06's band edges", "program": "VASP 6.6.1 for the supercells' structures, with our DFT code for their energies, our DFT code for the band edges and the permittivity, and pydefect 0.10.1 for the correction", "known_error": "Twenty-four acceptors' levels were 0.26 eV from measured ones on average, and mostly too deep; formation energies were 0.5 eV off for Schottky and Frenkel pairs, nearly all in halides, and a like calculation of neutral oxygen vacancies was 0.8 eV off. All those tests but the oxygen vacancies' had VASP's energies for the supercells, and not our DFT code's. The cells weren't relaxed again in our DFT code, which would usually change the energies only slightly. A capture's relaxation and emission peak are more sensitive to that."}, "notes": ["N₂ and O₂ are taken as no richer than at 1000 K and 1 bar, and all else is at 0 K.", "The remaining notes are on the crystal's structure and ground state.", "The gap in r²SCAN is typically 20 to 30% too narrow, by our tests."], "values": {"host_band_gap_eV": 4.9, "stable_charges": [1, 0, -1], "transition_levels": [{"charges": "+1/0", "above_valence_band_eV": null, "below_conduction_band_eV": null}, {"charges": "0/-1", "above_valence_band_eV": 2.44, "below_conduction_band_eV": 2.45}], "formation_energy_with_fermi_level_at_valence_band_top_eV": {"+1": null, "0": 2.63, "-1": 5.08}, "formation_energy_with_fermi_level_in_mid_gap_eV": 2.63, "growth_for_these_energies": {"favours_the_defect": "most", "chemical_potentials_from_elements_at_0_K_eV": {"N": -1.03, "O": -4.11}, "in_equilibrium_with": ["the phases into which the crystal would decompose, in its place", "N₂ gas at 1000 K and 1 bar", "solid Ca₅Al₆O₁₄ from the Materials Project", "solid AlN from the Materials Project"]}, "unpaired_electrons": {"+1": null, "0": 1, "-1": 0}, "capture_of_a_carrier": {"charge_before": 0, "captures": "electron", "zero_phonon_line_eV": 2.45, "relaxation_energy_eV": null, "mean_phonon_energy_meV": null, "huang_rhys_factor": null, "classical_barrier_to_nonradiative_capture_eV": null, "emission_peak_if_radiative_eV": null, "emission_width_at_300_K_eV": null}}, "structure": {"cell": {"a": 16.972, "b": 11.986, "c": 11.945, "beta": 134.74}, "sites": [["Ca", "2a", 0, 0, 0], ["Ca", "2a", 0, 0.4742, 0], ["Ca", "2b", 0, 0.7275, 0.5], ["Ca", "4c", 0.1124, 0.8637, 0.8609], ["Ca", "4c", 0.1338, 0.3558, 0.3882], ["Ca", "4c", 0.2477, 0.1111, 0.6321], ["Ca", "4c", 0.2499, 0.6098, 0.8871], ["Al", "2a", 0, 0.7359, 0], ["Al", "2b", 0, 0.9886, 0.5], ["Al", "4c", 0.017, 0.5936, 0.2498], ["Al", "4c", 0.0176, 0.1269, 0.2868], ["Al", "4c", 0.1255, 0.3592, 0.8735], ["Al", "4c", 0.2263, 0.8772, 0.2124], ["Al", "4c", 0.2325, 0.8434, 0.7496], ["Al", "4c", 0.2492, 0.6098, 0.6251], ["O", "4c", 0.0325, 0.2602, 0.7382], ["O", "4c", 0.0434, 0.4652, 0.8492], ["O", "4c", 0.0556, 0.6449, 0.1548], ["O", "4c", 0.0622, 0.0582, 0.4525], ["O", "4c", 0.0644, 0.6787, 0.748], ["O", "4c", 0.0683, 0.0458, 0.8844], ["O", "4c", 0.0948, 0.8274, 0.034], ["O", "4c", 0.1008, 0.8968, 0.6555], ["O", "4c", 0.1475, 0.5534, 0.436], ["O", "4c", 0.1497, 0.1633, 0.3613], ["O", "4c", 0.1805, 0.4235, 0.2456], ["O", "4c", 0.1918, 0.0145, 0.2232], ["O", "4c", 0.1926, 0.7106, 0.6571], ["O", "4c", 0.2148, 0.4128, 0.8607], ["O", "4c", 0.2174, 0.3052, 0.0659], ["O", "4c", 0.2189, 0.2957, 0.6302]], "relaxed_in": "r²SCAN", "starting_structure": "a calculated one from the Materials Project"}, "ground_state": {"method": "r²SCAN", "program": "our DFT code", "energy_above_hull_meV_per_atom": 14, "magnetic_order": "none"}, "notes_on_the_results": {"notes": ["Charges from +1 to −1 were calculated, in a supercell of 57 atoms whose images lie 10.4 Å apart. There, at one mean-value k-point, away from Γ, VASP relaxed ten defect structures with PBEsol, and then, with r²SCAN, the best at each charge that the defect held. A relaxation stops, often at its first step in the second functional, once it is predicted to gain under 4 meV more in the first or 8 meV in the second, and that gain is counted. One that runs out of steps may have up to 50 meV left. The size correction (after Kumagai and Oba) uses a static permittivity of 5.8 to 6.3 by axis. Of three sites it is on the one that is lowest at a charge of −1, by 0.08 and 1.09 eV in PBEsol. Its other charges were started only there, and on another site its levels may differ. Of the 16 sites that O has, only three were calculated.", "Aligned by the mean electrostatic potential, HSE06's valence-band top lies 0.75 eV below r²SCAN's, and its conduction-band bottom 0.33 eV above r²SCAN's, whose gap is 3.82 eV with the supercell's settings. Unless it is said below, a deep level stays put while those edges move, so its depth changes by that edge's shift.", "The formation energies and levels are from single points in our DFT code with r²SCAN, at the same k-point, on the structures that VASP relaxed: the perfect cell's and the defect's at charges of +1, 0 and −1. The elements' energies are our DFT code's too, as the chemical potentials are. The structures, the spins, the orbitals that decide which states count and the relaxation that follows a capture are VASP's. So are r²SCAN's own gap and band edges above, and the energy by which the perfect crystal traps a carrier, which therefore compares only roughly with the energies here.", "At a charge of −1, it has 2 Al at 1.76 to 1.78 Å and 2 Ca at 2.31 to 2.41 Å, where O had 2 Al at 1.75 to 1.77 Å and 2 Ca at 2.41 to 2.52 Å. At a charge of 0, with one unpaired electron and 80% of the atoms' spin on one N, it has 2 Al at 1.82 to 1.85 Å and 2 Ca at 2.43 to 2.69 Å, where O had 2 Al at 1.75 to 1.77 Å and 2 Ca at 2.41 to 2.52 Å. At a charge of +1, with two unpaired electrons and 74% of the atoms' spin on one N, it has 2 Al at 1.89 Å and 1 Ca at 2.68 Å, where O had 2 Al at 1.75 to 1.77 Å and 2 Ca at 2.41 to 2.52 Å (of which 1 Ca is now 2.91 Å away).", "These energies put the crystal 14 meV per atom above its competing phases of other formulas, which is within the functional's error, so it is taken as level with them, which narrows the chemical potentials' range or fixes them.", "At a charge of 0 the defect can capture an electron from the conduction-band bottom, which frees 2.45 eV. The energy that the atoms then give to phonons is too sensitive to the small forces that were left on the initial structure, so it isn't given, and nor is what follows from it. Any error in HSE06's gap passes into these energies.", "By this method, the last hole at a charge of +1 is bound hardly more deeply, if at all, than one that traps itself in the perfect crystal, which gains 1.25 eV with its self-interaction avoided. So it may belong or pass to the host, and that charge may not be stable. Each charge's spin was chosen in PBEsol, at a k-point that splits degenerate levels, so a higher one may be the true one. Only the nearest neighbours are listed, so longer bonds may be left out. HSE06 often makes so wide a gap too narrow, by a few tenths of an eV or, in the widest, by over 2 eV, so levels may lie further from one edge or both than is given, and one just inside the true gap may be missed. The edges' error also passes into the formation energies of charged states, and of those with a shallow or localised carrier.", "With two or more holes, this defect may have a lower structure than the search found, since the atoms around it can then bond or move in more ways than were tried. So the values that this is likeliest to change aren't given, and the others are for the structures that were found."]}, "run_times": {"this_property": ["Our DFT code, r²SCAN single point (57 atoms, 16 k-points): 16 s on 16 vCPUs (AMD EPYC).", "Our DFT code, r²SCAN single point, 4 runs (57 atoms, 1 k-point): from 10 s to 36 s (spin-polarised, charged cell) on 4 vCPUs (Intel Xeon), summing to 85 s.", "Our DFT code, HSE06 single point (57 atoms, 2×2×2 k-mesh): 3.5 min on 32 vCPUs (AMD EPYC).", "Our DFT code, r²SCAN single point with band energies (57 atoms, 3×3×3 k-mesh, bands at 4 k-points): 28 s on 16 vCPUs (AMD EPYC).", "Our DFT code, r²SCAN DFPT Γ-point phonons, permittivity and Born charges with their ground state (57 atoms, 16 k-points, further k-points of its own for the field's response): 6.4 min on 16 vCPUs (AMD EPYC).", "pydefect, finite-size charge corrections, 12 runs: 2 to 4 s each on 4 vCPUs, summing to 26 s.", "Its runs, timed or not, include those on the perfect crystal, and any on an element, but not those behind its hull of competing phases."]}}